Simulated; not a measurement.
{"formula": "ZnO", "space_group": "P6_3mc", "property": "the band gap in the modified Becke–Johnson potential, a semilocal stand-in for a hybrid", "method": {"name": "the mBJ potential, starting from the crystal as relaxed in r²SCAN", "program": "VASP 6.6.1", "run_in": "mBJ", "in_general": "Tran and Blaha's potential (2009) is made for gaps. It is self-consistent on the ground state's structure and magnetic order, without spin–orbit coupling. In our tests against measured gaps, it erred by 0.2 eV without bias for 29 common s–p semiconductors, where r²SCAN was 0.55 too low. mBJ averaged 0.7 too low for wide-gap insulators, 0.4 for empty d shells and 1.3 for copper(I). Open d shells can be far off. VASP gives the potential and its levels, and our own scripts find the band edges.", "caveats": ["The authors of mBJ fitted its two parameters to the measured band gaps of 23 solids, and this crystal may have been among them."]}, "structure": {"cell": {"a": 3.236, "c": 5.21}, "sites": [["Zn", "2b", "1/3", "2/3", 0], ["O", "2b", "1/3", "2/3", 0.3798]], "relaxed_in": "r²SCAN", "starting_structure": "a measured one from the Crystallography Open Database"}, "values": {"band_gap_in_mBJ_in_eV": 2.61, "excess_of_the_least_direct_gap_over_the_band_gap_in_mBJ_in_eV": 0}, "notes_on_the_results": {"notes": ["Band gap in mBJ, by VASP, on the structure that r²SCAN gave: 2.61 eV, direct, at Γ.", "The potential's strength c, which follows from the cell's mean of |∇ρ|/ρ, is 1.41. Becke and Johnson's own potential has c = 1.", "Band gap in r²SCAN itself, by our DFT code in the ground state: 1.24 eV, direct, at Γ."]}, "run_times": {"this_calculation": ["VASP, mBJ ground state and band-edge search (4 atoms, 245 k-points): 34 s on 16 vCPUs (AMD EPYC)."]}}